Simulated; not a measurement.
{"property": "core-level binding energies and their shifts (XPS)", "surface": "4H-SiC(0001), with one H on each top Si atom", "species": "O2 (oxygen), after a reaction on the surface. It is split into 2 × OH (with H from the slab, bonded to the surface's Si). Within the adsorbate 1 O–O bond opened. Within the slab 2 Si–H bonds opened.", "structure_from": "r²SCAN+rVV10 in our DFT code relaxed it, after a search with a learned potential. That search was for the whole adsorbate and met this product on the way, so other products may lie lower, and the barrier to it wasn't calculated. In that functional it lies at -7.04 eV from the clean slab and the free adsorbate.", "series": ["Core levels of the products of the adsorption of light diatomic gases on 4H-SiC(0001), with one H on each top Si atom, changing the molecule", "Core levels of the products of the adsorption of oxidants on 4H-SiC(0001), with one H on each top Si atom, changing the oxidant", "Core levels of the products of the adsorption of O2 on the H-ended close-packed faces of group IV, changing the crystal"], "slab": "The slab was cut from the bulk crystal, with 4 bilayers and an H-capped back. The lowest bilayer and its H are held. Here its cell has 48 C, 48 Si, 24 H and 2 O in all, on 0.98 nm², which makes 1.02 of the added species per nm². It ends on a hexagonally stacked bilayer, which is one of this polytype's two sorts of terrace.", "definition": "A binding energy is the energy that takes one electron out of that atom's core shell, with the other electrons relaxed and the nuclei held, as in the main line of an X-ray photoelectron spectrum (XPS). It counts from the clean face's vacuum level, with the substrate's own lines held where they are on the clean face, as spectra are aligned in practice. A measured spectrum counts from the sample's Fermi level, and so lies several eV lower, so it's the distances between the lines here, the substrate's included, that compare with one. A shift is this line less the other, so that a positive one is a higher binding energy. Its initial-state part is the change in the depth of the shell's Kohn–Sham level without a hole, and its final-state part is the rest, which is negative where the hole is better screened. Satellites, multiplets and vibrations are left out.", "method": "Plane-wave PAW DFT in VASP 6.6.1, in r²SCAN, HSE06 and PBEsol, all on that one structure, with a cutoff of 450 eV, real-space projectors, Gaussian smearing of 0.05 eV, the Γ point, and the Coulomb kernel cut off across the vacuum. The PAW files are C, Si_GW, H and O. Each energy is the difference of two self-consistent total energies, with and without the hole (ΔSCF). The hole is spherical and has no spin, and the rest of the core is frozen. The runs have no spin. The electron leaves the slab. Our own classical correction turns the thin slab, with a hole in every cell, into a thick solid with one hole. It treats the hole as a charge in a layered dielectric (after Komsa and Pasquarello, Phys. Rev. Lett. 110, 095505, 2013), whose permittivity is the slab's own answer to a field in r²SCAN. With a hole the bands' fillings are held, with few or no empty bands, so VASP's warnings of too few bands and of their order are expected. The energy is minimised until a step gains under 3 meV, or for at most 16 steps (twice, if those still gain over 30), in PBEsol from the ground state's orbitals, and then in each other functional from the last one's. That aims at the state which grows out of the ground state, though where the hole pulls an empty level down, electrons can drift into it. Charges are Bader's, from critic2, and count the hole's own. They're only a rough guide to a shift, since a hole makes its atom's basin swell, and the border between two atoms of one element moves easily. So a species' gain of Bader electrons overstates what the hole draws from the slab, most of all where its atom is bonded to the surface. A bond here is a distance within about 0.4 Å of the sum of two covalent radii.", "scale": "The calculation gives only differences, so each functional is made to match one measured line of each element, which no shift depends on: O 1s at 539.9 eV in H2O gas (as given by Ozaki et al., 2016); Si 2p3/2 at 107.1 eV in SiH4 gas (our estimate from the 107.3 eV that Ozaki et al., 2016 give for Si 2p, which we take for the doublet's centre); C 1s at 290.84 eV in CH4 gas (as given by Wang and Chong, 2025).", "known_errors": "Our lab check was on bare and ended faces of Si, Ge, diamond and SiC, small organic molecules on Si and Ge, and bare III–V faces. r²SCAN missed 31 measured shifts between two lines of one element in one sample by 0.12 eV on average, or 25% of their mean size (HSE06 by 0.12 eV and PBEsol by 0.14 eV), and by 0.6 at most, and had the right sign in 24 of the 25 of 0.2 eV or more. It missed 6 distances between lines of unlike elements by 0.17 eV on average, or 0.06% (HSE06 by 0.16 eV and PBEsol by 0.24 eV), and by 0.3 at most. In a change of those from one species or surface to another it missed by 0.23 eV, or 25% of the changes' mean size. That met our own marks. On the molecules by which we chose the PAW files, r²SCAN's shifts differed on average from those of all-electron PySCF, whose whole core relaxes, by 0.03 eV for O (2%; 8 molecules; 0.05 eV in the final-state part alone), 0.18 eV for Si (7%; 6 molecules; 0.11 eV in the final-state part alone) and 0.05 eV for C (1%; 10 molecules; 0.03 eV in the final-state part alone). In tests on a few insulators and semiconductors, a line moved by 0.03 eV on average and 0.16 at most with the holes twice as far apart, at the same coverage (21 holes, in PBEsol); by 0.03 eV on average and 0.10 at most with a thicker slab (9 holes, in PBEsol); by 0.01 eV on average and 0.08 at most with a finer k-mesh (15 holes, in PBEsol); by 0.03 eV on average and 0.13 at most with a cutoff of 600 eV and exact projectors (9 holes, in r²SCAN). Between our thin slabs of one compound, the distance of the substrate's own lines from each other varies by up to about 0.4 eV (0.7 in SrTiO₃). No shift of a surface species from a free molecule was checked against measurements, and such a one also has the error of the face's vacuum level. The lines are for this coverage, and include the field of the species in the other cells. In three PBEsol tests outside metals, a quarter of the coverage moved a line by 0.14 to 0.37 eV, or 14 to 27% of the species' change to the vacuum level. A line also depends on its structure: bonds 0.02 Å shorter moved one molecule's Hf 4f by 0.22 eV.", "substrate": {"about": "Its own lines are of a hole on one atom near the clean slab's middle, which is only 4 Å under its outermost atoms, moved by their initial-state shifts to the mean of that element's atoms there.", "binding_energy_eV": {"Si 2p3/2": {"r²SCAN": 105.63, "HSE06": 105.64, "PBEsol": 105.58}, "C 1s": {"r²SCAN": 287.96, "HSE06": 288.04, "PBEsol": 288.17}}, "electronic_permittivity_in_the_slab's_middle_in_r²SCAN": 6.7, "change_of_the_vacuum_level_from_the_clean_face's_in_r²SCAN_eV": -0.15}, "lines": [{"line": "O 1s", "atom": "O1", "which_is": "O in OH, bonded to H, and to Si of the surface", "atoms_like_it_with_itself": 1, "bond_lengths_ang": {"H": [0.97], "surface Si": [1.64]}, "hydrogen_bonds": ["donated to O, 2.14 Å from the H"], "height_over_the_clean_face's_outermost_heavy_atom_ang": 1.6, "binding_energy_eV": {"r²SCAN": 537.01, "HSE06": 536.91, "PBEsol": 536.96}, "shifts": [{"from": "free H2O's O bonded to 2 H", "eV": {"r²SCAN": -2.89, "HSE06": -2.99, "PBEsol": -2.94}, "initial-state_part_in_r²SCAN_eV": 0.19, "final-state_part_in_r²SCAN_eV": -3.08}], "in_r²SCAN": {"bader_charge_without_and_with_the_hole_e": [-1.47, -0.86], "species'_gain_of_bader_electrons_with_the_hole": 0.21, "correction_for_the_hole's_images_already_included_eV": 3.17}}, {"line": "O 1s", "atom": "O2", "which_is": "O in OH, bonded to H, and to Si of the surface", "atoms_like_it_with_itself": 1, "bond_lengths_ang": {"H": [0.96], "surface Si": [1.66]}, "hydrogen_bonds": ["accepted from O, 2.14 Å from the H"], "height_over_the_clean_face's_outermost_heavy_atom_ang": 1.6, "binding_energy_eV": {"r²SCAN": 537.65, "HSE06": 537.56, "PBEsol": 537.59}, "shifts": [{"from": "free H2O's O bonded to 2 H", "eV": {"r²SCAN": -2.25, "HSE06": -2.34, "PBEsol": -2.31}, "initial-state_part_in_r²SCAN_eV": 0.83, "final-state_part_in_r²SCAN_eV": -3.08}], "in_r²SCAN": {"bader_charge_without_and_with_the_hole_e": [-1.46, -0.86], "species'_gain_of_bader_electrons_with_the_hole": 0.2, "correction_for_the_hole's_images_already_included_eV": 3.17}}, {"line": "Si 2p3/2", "atom": "Si3", "which_is": "surface Si bonded to 3 C, and to O of the species", "atoms_like_it_with_itself": 2, "bond_lengths_ang": {"C": [1.87, 1.88, 1.88], "species O": [1.64]}, "height_over_the_clean_face's_outermost_heavy_atom_ang": 0.0, "binding_energy_eV": {"r²SCAN": 105.94, "HSE06": 105.94, "PBEsol": 105.85}, "shifts": [{"from": "the substrate's own line", "eV": {"r²SCAN": 0.31, "HSE06": 0.3, "PBEsol": 0.27}, "initial-state_part_in_r²SCAN_eV": -0.08, "final-state_part_in_r²SCAN_eV": 0.39}], "in_r²SCAN": {"bader_charge_without_and_with_the_hole_e": [2.89, 2.13], "range_of_the_like_atoms'_initial-state_shifts_from_this_one_eV": [0.0, 0.2], "correction_for_the_hole's_images_already_included_eV": 2.96}}], "agreement_of_the_functionals": {"shifts_whose_sign_they_agree_on": 3, "shifts_whose_sign_they_disagree_on": 0, "their_mean_span": "0.08 eV, or 4% of the shifts' mean size"}, "clean_face's_top_atoms'_binding_energies_in_r²SCAN_eV": ["Si bonded to H and 3 C, 0.0 Å deep: 105.52"], "structure": {"about": "In Å, with z along the outward normal. The atoms with lines are numbered, and the rest of the species and the slab's nearest atoms follow.", "cell_ang": [[10.652, 0.0, 0.0], [-5.326, 9.225, 0.0], [0.0, 0.0, 22.0]], "atoms": ["O1 0.00 0.00 0.00", "O2 2.55 1.49 -0.01", "Si3 0.00 0.07 -1.64", "H 0.72 0.47 0.43", "H 2.98 2.16 0.52", "Si 2.65 1.61 -1.67", "C -0.90 -1.45 -2.25", "C -0.89 1.61 -2.26", "C 1.77 0.08 -2.27", "H 5.30 3.16 -0.16", "H 2.66 4.68 -0.16", "H 2.67 -1.48 -0.16", "H -0.02 3.18 -0.16", "C 1.77 3.15 -2.26", "C 4.42 1.62 -2.26", "H -0.01 -3.03 -0.15", "Si -0.90 -1.46 -4.15", "Si -0.01 -3.00 -1.64", "Si 2.66 -1.46 -1.64", "H -2.69 -1.47 -0.15", "Si -0.90 1.62 -4.15", "Si 1.77 0.08 -4.16", "Si -2.67 -1.46 -1.64", "Si -2.67 1.61 -1.64", "Si -0.01 3.15 -1.65", "H 5.33 0.07 -0.15", "C -0.01 0.08 -4.79", "H -2.69 1.63 -0.15", "Si 5.32 3.16 -1.66"]}, "run_times": ["the ground state of a slab in VASP, in PBEsol and then r²SCAN and then HSE06, with its answer to a field (122 atoms): 685 s on 16 vCPUs (Intel Xeon).", "a core hole of a slab in VASP, in PBEsol and then r²SCAN and then HSE06, 3 runs (122 atoms): 352 to 530 s each on 16 vCPUs (AMD EPYC)."]}